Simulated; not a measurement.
{"formula": "Mn5VO8", "space_group": "C2/m", "property": "lattice thermal conductivity", "of": {"temperature_K": 300}, "method": {"name": "harmonic phonons by finite displacements in r²SCAN+U", "program": "Our DFT code for the forces and phonopy 4.13 for the interpolation, with our own scripts for the force constants and sums", "known_error": "In our tests of r²SCAN, 11 of 136 crystals with a measured structure had an imaginary mode, and in 7 crystals whose lowest mode was at 20i to 73i cm⁻¹, VASP's lay within 9 cm⁻¹ of it."}, "notes": ["The remaining notes are on the crystal's structure and ground state.", "In our tests on oxides of divalent Mn or Ni, the gap in r²SCAN with a U was mostly too narrow, by up to 1.8 eV.", "r²SCAN+U can choose the wrong magnetic order, or give one to a crystal that really has none."], "caution": "Some of these results are doubtful; see the notes after them.", "structure": {"cell": {"a": 19.6, "b": 6.223, "c": 5.392, "beta": 99.6}, "sites": [["Mn", "2a", 0, 0, 0], ["Mn", "2b", 0, 0.5, 0], ["Mn", "4h", 0, 0.2482, 0.5], ["Mn", "4i", 0.367, 0, 0.2396], ["Mn", "8j", 0.1322, 0.2453, 0.2567], ["V", "4i", 0.2137, 0, 0.8043], ["O", "4i", 0.0551, 0, 0.3227], ["O", "4i", 0.1843, 0, 0.086], ["O", "4i", 0.3055, 0, 0.865], ["O", "4i", 0.4294, 0, 0.6044], ["O", "8j", 0.0571, 0.2761, 0.8953], ["O", "8j", 0.1843, 0.2239, 0.6369]], "relaxed_in": "r²SCAN+U (U = 1.7 eV on Mn and 1 eV on V)", "starting_structure": "a calculated one from the Materials Project"}, "values": {"conductivity_W_per_m_K": null}, "ground_state": {"method": "r²SCAN+U", "program": "our DFT code", "energy_above_hull_meV_per_atom": 0, "magnetic_order": "ferrimagnetic"}, "notes_on_the_results": {"notes": ["No conductivity was calculated, since the Boltzmann equation needs every phonon to be real.", "There are imaginary modes at 4 of the 6 wavevectors that were calculated. The lowest calculated mode is 149i cm⁻¹ at Γ. It has 97% of its kinetic energy on O. O moves furthest. So the crystal would distort at 0 K, unless zero-point motion prevents it. Heat can make such a structure stable, which harmonic phonons can't show.", "The remaining notes are on the crystal's structure and ground state.", "In rougher runs, whose k-points may differ, another magnetic order lies only 1.9 meV per Mn above the one that is given, and has a gap in r²SCAN+U that is about 0.6 eV narrower."]}, "run_times": {"this_property": ["Our DFT code, r²SCAN+U single point, 219 runs (spin-polarised): from 21 s (28 atoms, 72 k-points) to 5.1 min (56 atoms, 36 k-points) on 16 vCPUs, summing to 5.8 h.", "Our DFT code, PBEsol+U single point, 2 runs (28 atoms, 36 k-points, spin-polarised): 32 s each on 4 vCPUs (AMD EPYC).", "Our DFT code, PBEsol+U single point (28 atoms, 120 k-points, spin-polarised): 28 s on 16 vCPUs (AMD EPYC).", "Our DFT code, PBEsol+U search for the lowest filling of the orbitals (28 atoms, 9 k-points, spin-polarised, light settings): 17 s on 4 vCPUs (AMD EPYC).", "Our DFT code, PBEsol+U relaxation (28 atoms, 36 k-points, spin-polarised, 6 steps): 26 s on 16 vCPUs (AMD EPYC).", "Our DFT code, PBEsol+U single point with band energies, 2 runs (28 atoms, 120 k-points, spin-polarised): 32 s (bands at 35 k-points) and 33 s (bands at 86 k-points) on 16 vCPUs (AMD EPYC).", "Our DFT code, PBEsol+U DFPT permittivity and Born charges with their ground state (28 atoms, 75 k-points, further k-points of its own for the field's response, spin-polarised): 2.4 min on 16 vCPUs (AMD EPYC).", "phonopy, phonon spectrum and thermal properties from given force constants (28 atoms): 14 s on 4 vCPUs (AMD EPYC).", "phonopy, phonon density of states from given force constants (28 atoms): 6 s on 4 vCPUs (AMD EPYC).", "Together these used 94 vCPU-hours."]}}